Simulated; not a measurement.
{"formula": "Ag3Cr2TiSe6", "space_group": "C2/m", "property": "magnetic ground state among collinear orders", "method": {"name": "r²SCAN", "program": "dft", "known_error": "On metals of V to Ni other than oxides and halides in our tests, it told rightly whether a magnet has a net moment or is an antiferromagnet in 82 of 96, made strong magnets' net moments 14% too large on average, and gave moments to 13 of 22 that have no magnetic order. Its competing phases and elements may have used any of our builds. Put on one zero, their energies agreed within 0.13 meV per atom in nine of ten, but about one magnetic run in fifty ended in another state."}, "notes": ["The moments are spins alone, and a site's is that within a sphere whose radius is about 0.4 of its atom's shortest bond.", "A label such as Se1 counts that element's sites, in the structure's order.", "r²SCAN can give a metal moments that are too large, or that the real one lacks, and can choose the wrong order."], "caution": "Some of these results are doubtful; see the notes after them.", "structure": {"cell": {"a": 6.413, "b": 11.094, "c": 7.984, "beta": 104.39}, "sites": [["Ag", "2a", 0, 0, 0], ["Ag", "4g", 0, 0.2965, 0], ["Cr", "4h", 0, 0.1671, 0.5], ["Ti", "2d", 0, 0.5, 0.5], ["Se", "4i", 0.1048, 0, 0.3203], ["Se", "8j", 0.114, 0.329, 0.3189]], "relaxed_in": "r²SCAN", "starting_structure": "a calculated one from the Alexandria database"}, "values": {"magnetic_order": "ferrimagnetic", "kind_of_order_is_decided_in_this_method": false, "net_moment_μB_per_formula_unit": 5.0, "magnetisation_T": 0.21, "site_moments_μB": {"Cr": 2.85, "Ti": -0.74, "Se1": -0.04, "Se2": -0.05}, "spin_polarisation_at_fermi_level_percent": -100, "whole_band_gap_of_the_insulating_spin_eV": 0.81, "list_of_orders": [{"order": "spins opposed in none of the Cr–Ti pairs at 3.69 Å, none of the Cr–Cr pairs at 3.72 Å and all at 7.92 Å", "energy_meV_per_magnetic_atom": -5.1}, {"order": "the ground state's order (spins opposed in all of the Cr–Ti pairs at 3.69 Å, none of the Cr–Cr pairs at 3.72 Å and none at 7.92 Å)", "energy_meV_per_magnetic_atom": -3.1}, {"order": "spins opposed in all of the Cr–Ti pairs at 3.69 Å, none of the Cr–Cr pairs at 3.72 Å and all at 7.92 Å", "energy_meV_per_magnetic_atom": -2.7}, {"order": "parallel spins", "energy_meV_per_magnetic_atom": 0}]}, "ground_state": {"method": "r²SCAN", "program": "dft", "energy_above_hull_meV_per_atom": 67}, "notes_on_the_results": {"notes": ["By their coarse meshes of k-points, the list's energies can be several meV off.", "The polarisation is averaged over about 0.1 eV, and is negative since it favours the minority spin.", "The magnetic order is undecided, since the lowest states are too close to rank with confidence. One of them has opposed spins and no net moment, and the values are for another. Spins are opposed in all of the Cr–Ti pairs at 3.70 Å.", "This is the lowest state found from 19 collinear starts. The list's distances and energies, per Cr or Ti atom, are from rougher runs with fewer k-points, on the structure relaxed from parallel spins. With the two compared states relaxed and with the full k-points, this state lies 7.9 meV per Cr or Ti atom below parallel spins. The order that is lowest in the list ends 2.6 meV per Cr or Ti atom above this one. The gap depends on the order: in r²SCAN and on the same k-points, another state, with opposed spins and no net moment, has a gap of 0.41 eV. The list leaves out further states, from +2.1 up.", "It is a half-metal, with its gap in the majority spin.", "The ground state's bands, in r²SCAN, touch or overlap only slightly, and that functional can close a real gap."]}}